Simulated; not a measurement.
{"formula": "Mg2TeSe", "space_group": "I-42d", "property": "point defect", "of": {"defect": "N on Se's site"}, "method": {"name": "HSE06 supercell at one k-point, with the atoms held where r²SCAN+rVV10 left them after a search in PBEsol, and corrected for its size", "program": "VASP 6.6.1, with our DFT code for the band gap and the permittivities, and pydefect 0.10.1 for the correction", "known_error": "Only two deep acceptors' levels were checked, which were 0.06 and 0.13 eV deeper than measured; it binds localised holes less deeply than our study in r²SCAN, by up to 2 eV in the widest gaps."}, "notes": ["Charges from +1 to −1 were calculated, in a supercell of 48 atoms whose images lie 11.6 Å apart. There, at one mean-value k-point, away from Γ, VASP relaxed seven defect structures with PBEsol, and then, with r²SCAN+rVV10, the best at each charge that the defect held. A relaxation stops, often at its first step in the second functional, once it is predicted to gain under 4 meV more in the first or 8 meV in the second, and that gain is counted. One that runs out of steps may have up to 50 meV left. The size correction (after Kumagai and Oba) uses a static permittivity of 7.0 to 7.1 by axis.", "Only the nearest neighbours are listed, so longer bonds may be left out.", "The remaining notes are on the crystal's structure and ground state.", "The gap in r²SCAN+rVV10 is typically 20 to 30% too narrow, by our tests.", "With spin–orbit coupling a gap in r²SCAN+rVV10 is usually too narrow, so it needn't be nearer the real one than the gap without."], "caution": "Some of these results are doubtful; see the notes after them.", "values": {"host_band_gap_eV": 3.27, "stable_charges": [0, -1], "further_charges_may_be_stable": true, "transition_levels": [{"charges": "0/-1", "above_valence_band_eV": null, "below_conduction_band_eV": null}]}, "structure": {"cell": {"a": 6.189, "c": 12.314}, "sites": [["Mg", "8d", 0.2773, 0.25, 0.125], ["Te", "4a", 0, 0, 0], ["Se", "4b", 0, 0, 0.5]], "relaxed_in": "r²SCAN+rVV10", "starting_structure": "a calculated one from the Alexandria database"}, "ground_state": {"method": "r²SCAN+rVV10", "program": "our DFT code", "energy_above_hull_meV_per_atom": 22, "magnetic_order": "none"}, "notes_on_the_results": {"notes": ["VASP then ran HSE06 on two of the defect's structures and on the perfect cell, with the atoms held. Those are the states that were stable in r²SCAN or might become so, and the hybrid hasn't tested any other charge. The valence-band top is the perfect cell's highest level, moved by r²SCAN's step from its k-point to the true top, and the gap of 3.3 eV is HSE06's by our DFT code. These values leave out spin–orbit coupling, which narrows the ground state's gap by 0.17 eV.", "As the Fermi level rises through the gap, the defect's charge goes from 0 to −1. (0/−1) isn't settled: at a charge of 0, the study in r²SCAN, with self-interaction taken out, traps its hole, and the hybrid binds it less than that study does, and by under 0.6 eV if at all, on a structure from that study. It isn't known whether the defect can turn positive.", "Counting from the valence-band top, the study from r²SCAN+rVV10's energies, in the same gap, has (0/−1) at 0.79 eV. That study's energy at a charge of 0 isn't plain r²SCAN's, whose self-interaction tends to spread a carrier. The trapped hole's energy is taken from its orbital, as calculated in the same structure without that carrier.", "At a charge of −1, it has 4 Mg at 2.03 Å, where Se had 4 Mg at 2.58 Å.", "With self-interaction taken out, the study in r²SCAN traps a hole 0.79 eV from the valence-band top, at a charge of 0. Methods can differ by half an eV or more on such a carrier, even on one structure.", "These further numbers aren't settled. A state at a charge of 0 isn't counted, since a carrier is bound less than in r²SCAN with its self-interaction taken out. If it is counted, then by HSE06's own states, at 0 and −1, (0/−1) lies 0.42 eV above the valence-band top.", "No starting structure put a second hole into the first one's distortion, so a state with two may lie lower than any here, which would deepen its level or add one.", "HSE06 often makes so wide a gap too narrow, by a few tenths of an eV or, in the widest, by over 2 eV, so levels may lie further from one edge or both than is given, and one just inside the true gap may be missed.", "The remaining notes are on the crystal's structure and ground state.", "An estimate puts this formula's other structure higher. It rests on a stored DFT result in our DFT code's r²SCAN, shifted by a fit to the scale of our DFT code's r²SCAN+rVV10. Only the shift depends on a structure that a learned potential relaxed."]}, "run_times": {"this_property": ["Our DFT code, r²SCAN single point, 2 runs (8 atoms): 7 s (36 k-points) and 9 s (144 k-points) on 4 vCPUs (AMD EPYC).", "Our DFT code, r²SCAN single point with band energies, 3 runs (8 atoms): from 10 s (36 k-points, bands at 9 k-points) to 12 s (36 k-points, bands at 49 k-points) on 4 vCPUs (AMD EPYC), summing to 33 s.", "Our DFT code, HSE06 single point with band energies (8 atoms, 3×3×3 k-mesh, bands at 2 k-points): 22 s on 16 vCPUs (AMD EPYC).", "Our DFT code, r²SCAN DFPT Γ-point phonons, permittivity and Born charges with their ground state (8 atoms, 36 k-points, further k-points of its own for the field's response): 87 s on 4 vCPUs (AMD EPYC).", "pydefect, finite-size charge corrections, 19 runs: 2 to 4 s each on 4 vCPUs (AMD EPYC), summing to 50 s.", "Its runs, timed or not, include those on the perfect crystal, and the semilocal search for the defect's structures."]}}